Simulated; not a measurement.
{"formula": "Rb3(O2)F2", "space_group": "Immm", "property": "electric field gradients and quadrupole couplings", "method": {"name": "r²SCAN", "program": "dft", "known_error": "In our tests on 74 crystals, none a known magnet or with a U, 83 quadrupole couplings lay typically 10% from the measured ones, but small ones can be far off, and in four salts with nearly degenerate d orbitals Fe's Mössbauer splittings were mostly 1.6 to 3 times too large."}, "notes": ["The gradients are for atoms at rest. Vzz is the tensor's principal value of largest size. A coupling is the size of eQVzz/h, for the isotope's tabulated quadrupole moment Q (Stone, IAEA, INDC(NDS)-0833, 2021). A site's number counts its element's sites in the structure's order.", "The gradients are those of the magnetic state, whose order, uneven filling of the orbitals or slight distortion can give a site a gradient or an asymmetry that the structure's symmetry forbids. Where it makes a site's atoms differ, the largest is given. An NQR line leaves out the hyperfine field of that order, which would split it.", "The remaining notes are on the crystal's structure and ground state.", "Where the moments lie on non-metals, the gap in r²SCAN can be far narrower than a hybrid functional's.", "r²SCAN can choose the wrong magnetic order, or give one to a crystal that really has none."], "caution": "Some of these results are doubtful; see the notes after them.", "structure": {"cell": {"a": 4.231, "b": 5.624, "c": 12.799}, "sites": [["Rb", "2a", 0, 0, 0], ["Rb", "4i", 0, 0, 0.3037], ["O", "4j", 0.5, 0, 0.4481], ["F", "4j", 0.5, 0, 0.1628]], "relaxed_in": "r²SCAN", "starting_structure": "a calculated one from the Alexandria database"}, "values": {"sites": {"Rb1": {"Vzz_1e21_V_per_m2": -2.6, "asymmetry": 0.47, "Vzz_axis": "along b", "isotope": "87Rb", "quadrupole_coupling_size_MHz": 8.38, "highest_NQR_line_MHz": 4.34}, "Rb2": {"Vzz_1e21_V_per_m2": 1.25, "asymmetry": 0.89, "Vzz_axis": "along c", "isotope": "87Rb", "quadrupole_coupling_size_MHz": 4.03, "highest_NQR_line_MHz": 2.27}, "O": {"Vzz_1e21_V_per_m2": -25.0, "asymmetry": 0.84, "isotope": "17O", "quadrupole_coupling_size_MHz": 15.5, "highest_NQR_line_MHz": 4.2}, "F": {"Vzz_1e21_V_per_m2": -0.1, "asymmetry": 0.66}}}, "ground_state": {"method": "r²SCAN", "program": "dft", "energy_above_hull_meV_per_atom": 23, "magnetic_order": "ferromagnetic", "kind_of_order_is_decided_in_this_method": false}, "notes_on_the_results": {"notes": ["Where the asymmetry is near 1, Vzz's sign and axis say little.", "The remaining notes are on the crystal's structure and ground state.", "The magnetic order is undecided, since the lowest states are too close to rank with confidence.", "The gap depends on the order: in r²SCAN and on the same k-points, another state, with opposed spins and no net moment, has a gap that is 0.09 eV wider."]}, "run_times": {"this_property": ["r²SCAN single point with electric field gradients (7 atoms, 288 k-points, spin-polarised): 28 s on 4 vCPUs (Intel Xeon)."]}}